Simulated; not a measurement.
{"guest": "Si", "face": "Al₃Ti(110)", "about": "Si in place of Ti, from the face inwards. That bears on whether it gathers at the face of a growing film of Al3Ti, or is buried in it. The face was cut from the crystal with a = 3.83, c = 8.61 Å, with Al outermost.", "method": "Plane-wave PAW DFT in VASP 6.6.1, with its usual datasets at 450 eV. rev-vdW-DF2 made the structures, from the proposals of the learned potential PET-MAD. RPBE, BEEF-vdW and r²SCAN+rVV10 are single points on those, with all lengths scaled to each one's own lattice. The face is an ideal one, in a small cell with no other defect, and energies are electronic unless they say otherwise. The slab is Al42Ti12, 10.8 Å thick with its lowest 18 atoms held, in a cell of 0.70 nm² by 24.3 Å. Its k-mesh is 3×3 for structures and 4×4 shifted for energies, which are extrapolated from a Gaussian smearing of 0.2 eV, and have a dipole correction. The slab's runs have no spin, and each state was tested for a magnet from one start in rev-vdW-DF2. Against rev-vdW-DF2's, lengths are +1.0% in RPBE, +0.1% in BEEF-vdW, -0.4% in r²SCAN+rVV10. The guest is counted from solid Si, and the atom that it replaces from solid Ti, which needn't be in equilibrium with this compound.", "search": "One Ti atom was replaced in each of 2 of its planes. At each site, PET-MAD relaxed 32 starts up to 1.5 Å off the site, and DFT the lowest one or two that stayed within 2.4 Å of it and left the other atoms on theirs. Any structure in which whole planes of the film had slid was set aside, even if lower, since these values are for the unfaulted film. The guest may be lower between the atoms, on top of the face, or where a neighbour has filled the site, none of which is sought here, and nor is any barrier.", "known_errors": ["Our check against measurements, mostly quoted ones, had only lone atoms in pure metals, with no halogen and only two on a lattice site. It added the interstitials' zero-point energies. For the deepest H's energy against the enthalpy of solution in the bulk, in 14 cases (H), rev-vdW-DF2 was off by a mean 0.11 eV (24% of their mean size), and by 21% in the changes between them, which met our mark. The first figure is 42% in RPBE, 52% in BEEF-vdW and 23% in r²SCAN+rVV10. For the face's state against the deepest, beside the enthalpy of segregation, in 15 cases (C, S, Si and H), rev-vdW-DF2 was off by a mean 0.29 eV (23% of their mean size), and by 56% in the changes between them, which missed our mark. The first figure is 25% in RPBE, 25% in BEEF-vdW and 30% in r²SCAN+rVV10. Those on a lattice site were off by 0.70 eV (50%) and 0.75 eV (79%), against measurements that we had marked beforehand as weak.", "In random samples, the differences between a case's states and tops moved by a mean 0.01 eV (1% of their mean size) and at most 0.10 eV, in 174 cases, with two more k-points each way in rev-vdW-DF2. Lone atoms' formation energies then moved by a mean 0.01 eV (1% of their mean size) and at most 0.14 eV, in 171 cases. The Bader charges' grid wasn't tested.", "Our DFT code, a second code with its own datasets, differed on the energies between states and tops by a mean 0.02 eV (1% of their mean size) and at most 0.14 eV, in 122 cases, and in r²SCAN+rVV10 by a mean 0.02 eV (1% of their mean size) and at most 0.15 eV, in 122 cases. It didn't repeat the formation energies.", "On lattice sites, a larger slab moved those differences in rev-vdW-DF2 by a mean 0.11 eV (13% of their mean size) and at most 0.53 eV, in 18 cases, and the formation energies by a mean 0.09 eV (5% of their mean size) and at most 0.59 eV, in 20 cases.", "Between the atoms, a larger slab moved those differences in rev-vdW-DF2 by a mean 0.08 eV (4% of their mean size) and at most 0.37 eV, in 9 cases, and the formation energies by a mean 0.05 eV (4% of their mean size) and at most 0.20 eV, in 9 cases.", "With three times the starts, on the same potential, 1 of 119 states and 1 of 15 tops were new or over 0.05 eV lower."], "sites": [{"site_under_the_outermost_atoms_Å": 1.3, "the_guest_lies": "beside or over the vacancy, rather than in it", "formation_energy_eV": {"rev-vdW-DF2": 2.22, "RPBE": 2.27, "BEEF-vdW": 2.37, "r²SCAN+rVV10": 2.62, "range": "0.40 eV, 17% of their mean size", "signs": "agree"}, "energy_over_that_at_4.0_Å_eV": {"rev-vdW-DF2": 0.23, "RPBE": 0.26, "BEEF-vdW": 0.21, "r²SCAN+rVV10": 0.26, "range": "0.05 eV, 21% of their mean size", "signs": "agree"}, "in_rev-vdW-DF2": {"move_off_the_site_Å": 1.06, "height_over_the_clean_face's_outermost_atoms_Å": -0.19, "nearest_neighbours_Å": {"Al": [2.67, 2.67, 2.67, 2.67, 2.78, 2.78]}, "bader_charge_e": -1.38, "largest_move_of_a_film_atom_Å": 0.18, "it_and_its_neighbours_Å": "Si 0.00 0.00 -0.19; Al -0.15 -2.65 0.13; Al -2.27 1.37 0.13; Al 0.15 2.65 0.13; Al 2.28 -1.36 0.13; Al -2.28 -1.21 -1.22; Al 2.28 1.21 -1.22"}}, {"site_under_the_outermost_atoms_Å": 4.0, "the_guest_lies": "beside or over the vacancy, rather than in it", "formation_energy_eV": {"rev-vdW-DF2": 1.99, "RPBE": 2.01, "BEEF-vdW": 2.16, "r²SCAN+rVV10": 2.36, "range": "0.37 eV, 17% of their mean size", "signs": "agree"}, "in_rev-vdW-DF2": {"move_off_the_site_Å": 1.61, "height_over_the_clean_face's_outermost_atoms_Å": -2.42, "nearest_neighbours_Å": {"Al": [2.51, 2.64, 2.64, 2.64, 2.64, 3.02, 3.03], "Ti": [2.85, 2.86]}, "bader_charge_e": -1.58, "largest_move_of_a_film_atom_Å": 1.2, "it_and_its_neighbours_Å": "Si 0.00 0.00 -2.42; Al 0.00 0.00 0.09; Al 0.18 2.62 -2.61; Al -2.27 1.33 -2.61; Al 2.27 -1.33 -2.61; Al -0.17 -2.62 -2.61; Ti -2.27 -1.20 -1.18; Ti 2.27 1.20 -1.18; Al -2.29 -1.21 -3.97; Al 2.30 1.22 -3.97"}}], "run_times": ["rev-vdW-DF2 single points on a crystal at several volumes in VASP, 3 runs (2 to 4 atoms): 395 to 546 s each on 16 vCPUs (AMD EPYC).", "RPBE single points on a crystal at several volumes in VASP, 3 runs (2 to 4 atoms): 23 to 63 s each on 16 vCPUs (AMD EPYC).", "BEEF-vdW single points on a crystal at several volumes in VASP, 3 runs (2 to 4 atoms): 395 to 553 s each on 16 vCPUs (AMD EPYC).", "r²SCAN+rVV10 single points on a crystal at several volumes in VASP, 3 runs (2 to 4 atoms): 160 to 367 s each on 16 vCPUs (AMD EPYC).", "a search with the learned potential PET-MAD, 3 runs (54 atoms): 29 to 50 s each on 16 vCPUs (AMD EPYC, Intel Xeon).", "rev-vdW-DF2 relaxation of a slab in VASP, with the learned potential PET-MAD choosing the steps, 5 runs (54 atoms): 550 to 758 s each on 16 vCPUs (AMD EPYC).", "rev-vdW-DF2 single point on a slab in VASP, with Bader's charges by critic2, 3 runs (54 atoms): 641 to 1,591 s each on 16 vCPUs (AMD EPYC, Intel Xeon).", "RPBE, BEEF-vdW and r²SCAN+rVV10 single points on a slab in VASP, 3 runs (54 atoms): 2,021 to 2,364 s each on 16 vCPUs (AMD EPYC, Intel Xeon).", "rev-vdW-DF2 test for spin in VASP, 3 runs (54 atoms): 953 to 2,745 s each on 16 vCPUs (AMD EPYC, Intel Xeon)."]}